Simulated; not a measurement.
{"formula": "Ca4Bi2O", "space_group": "I4/mmm", "property": "point defect", "of": {"defect": "Bi vacancy"}, "method": {"name": "DD-RSH-CAM supercell at one k-point, with the atoms held where r²SCAN+rVV10 left them after a search in PBEsol, and corrected for its size", "program": "VASP 6.6.1, with our DFT code for the band gap and the permittivities, and pydefect 0.10.1 for the correction", "known_error": "Seven anion vacancies' levels were 0.2 eV from measured ones on average."}, "notes": ["Charges from +3 to −1 were calculated, in a supercell of 49 atoms whose images lie 10.5 Å apart. There, at one mean-value k-point, away from Γ, VASP relaxed eleven defect structures with PBEsol, and then, with r²SCAN+rVV10, the best at each charge that the defect held. A relaxation stops, often at its first step in the second functional, once it is predicted to gain under 4 meV more in the first or 8 meV in the second, and that gain is counted. One that runs out of steps may have up to 50 meV left. The size correction (after Kumagai and Oba) uses a static permittivity of 18 to 44 by axis.", "VASP then ran DD-RSH-CAM on four of the defect's structures and on the perfect cell, with the atoms held. Those are the states that were stable in r²SCAN or might become so, and the hybrid hasn't tested any other charge. The valence-band top is the perfect cell's highest level, moved by r²SCAN's step from its k-point to the true top, and the gap of 1.5 eV is DD-RSH-CAM's by our DFT code. These values leave out spin–orbit coupling, which narrows the ground state's gap by 0.52 eV. DD-RSH-CAM's share of exact exchange falls from 100% at short range to 12% at long range, which is the inverse of the crystal's electronic permittivity, and is half way between at 0.4 Å.", "The remaining notes are on the crystal's structure and ground state.", "Without spin–orbit coupling, the gap in r²SCAN+rVV10 of a compound of Pb, Bi or Po can be far wider than the real one, as it is in PbTe and Bi₂Te₃.", "With spin–orbit coupling a gap in r²SCAN+rVV10 is usually too narrow, so it needn't be nearer the real one than the gap without."], "caution": "Some of these results are doubtful; see the notes after them.", "values": {"host_band_gap_eV": 1.55, "stable_charges": [2, 1, 0], "transition_levels": [{"charges": "+2/+1", "above_valence_band_eV": 0.47, "below_conduction_band_eV": 1.08}, {"charges": "+1/0", "above_valence_band_eV": 1.55, "below_conduction_band_eV": 0.0, "kind": "shallow donor"}]}, "structure": {"cell": {"a": 4.715, "c": 16.432}, "sites": [["Ca", "4c", 0, 0.5, 0], ["Ca", "4e", 0, 0, 0.1632], ["Bi", "4e", 0, 0, 0.3594], ["O", "2a", 0, 0, 0]], "relaxed_in": "r²SCAN+rVV10", "starting_structure": "a calculated one from the Materials Project"}, "ground_state": {"method": "r²SCAN+rVV10", "program": "our DFT code", "energy_above_hull_meV_per_atom": 0, "magnetic_order": "none"}, "notes_on_the_results": {"notes": ["As the Fermi level rises through the gap, the defect's charge goes from +2 to +1, then 0. (+2/+1) lies 0.47 eV above the valence-band top and 1.08 eV below the conduction-band bottom. (+1/0) is shallow: no deeper state of its electron was found, and a hydrogen-like model with a calculated band mass of 0.26 free-electron masses binds it by under 0.01 eV. No negative state was found to be stable in the gap.", "Counting from the valence-band top, the study from r²SCAN+rVV10's energies, in HSE06's gap of 1.4 eV, has (+2/+1) at 0.39 eV; (+1/0) at 1.38 eV. That puts (+2/+1) 1.04 eV and (+1/0) 0.05 eV below HSE06's conduction-band bottom.", "At a charge of +2, with one unpaired electron and 37% of the atoms' spin on one Bi and four Ca, its 9 nearest Ca (at first 3.22 to 3.35 Å away) move about 0.1 Å outwards. At a charge of +1, its 9 nearest Ca (at first 3.22 to 3.35 Å away) move by up to 0.1 Å outwards and 0.5 Å inwards.", "A shallow level's depth isn't the hybrid's own, since the model takes its mass and permittivity from the study in r²SCAN. In our tests on nine oxides of Zn, Cd or main-group metals, DD-RSH-CAM's gap was always wider than the measured one, by 0.7 eV on average. So this gap may be too wide, and levels may lie nearer one edge or both than is given."]}, "run_times": {"this_property": ["Our DFT code, r²SCAN DFPT permittivity and Born charges with their ground state (7 atoms, 147 k-points, 1,176-point k-mesh for the density and further k-points of its own for the field's response): 1.7 min on 16 vCPUs (AMD EPYC).", "Our DFT code, RPA@r²SCAN dielectric matrix at one q-point with its ground state (7 atoms, 9 k-points, 762 empty bands, 150 eV screening cutoff): 11 s on 16 vCPUs (AMD EPYC).", "Our DFT code, DD-RSH-CAM single point (7 atoms, 147 k-points): 66 s on 16 vCPUs (AMD EPYC).", "Our DFT code, DD-RSH-CAM's screened stand-in single point with band energies (7 atoms, 147 k-points, bands at 3 k-points): 95 s on 16 vCPUs (AMD EPYC).", "Our DFT code, r²SCAN single point, 2 runs (7 atoms): 5 s (75 k-points) and 6 s (243 k-points) on 4 vCPUs (AMD EPYC).", "Our DFT code, r²SCAN single point with band energies, 4 runs (7 atoms): from 5 s (75 k-points, bands at 12 k-points) to 8 s (75 k-points, bands at 39 k-points) on 4 vCPUs (AMD EPYC), summing to 25 s.", "Our DFT code, HSE06 single point with band energies (7 atoms, 147 k-points, bands at 3 k-points): 61 s on 16 vCPUs (AMD EPYC).", "Our DFT code, r²SCAN DFPT Γ-point phonons, permittivity and Born charges with their ground state (7 atoms, 147 k-points, 1,176-point k-mesh for the density and further k-points of its own for the field's response): 82 s on 16 vCPUs (AMD EPYC).", "Our DFT code, r²SCAN DFPT Γ-point phonons with their ground state (7 atoms, 512 k-points): 41 s on 16 vCPUs (AMD EPYC).", "pydefect, finite-size charge corrections, 16 runs: 2 to 3 s each on 4 vCPUs (AMD EPYC), summing to 40 s.", "Its runs, timed or not, include those on the perfect crystal, and the semilocal search for the defect's structures."]}}